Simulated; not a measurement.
{"formula": "BaYbFe4O7", "space_group": "P2_1", "property": "relaxed structure and formation energy", "method": {"name": "r²SCAN+U (U = 2.5 eV on Fe)", "program": "dft", "known_error": "On oxides and halides with a U in our tests, it missed measured formation enthalpies by 0.03 eV per atom and volumes by 1% on average."}, "notes": ["A learned potential took the relaxation's first steps, and DFT finished it. No distortion of lower symmetry was looked for, except any that an order of spins or orbitals brings, so the crystal may be unstable against one.", "The values with spin–orbit coupling rest on a further run, with no atom moved and the spins started along c. All the others leave it out.", "The hull is built from a list of measured and predicted phases of these elements, in the same method. Most of those were relaxed by a learned potential and then loosely by DFT, which in a few left the potential's cell as it was.", "The energies of the metals with a U, and of O₂, F₂ and Cl₂, each have a shift that is fitted to measured formation enthalpies.", "A label such as Fe1 counts that element's sites, in the structure's order.", "The formation energy is relative to bcc Ba, fcc Yb, Fe's fitted energy and O₂'s fitted energy.", "r²SCAN binds trivalent Yb too weakly, by about 0.6 eV for each Yb atom beyond its usual error, and divalent YbCl₂ by 0.4, in our tests against measurement. It also puts Yb's filled 4f levels too high, which narrows the gap of a compound of divalent Yb or closes it.", "Beside the open 4f shell of trivalent Ce, Eu or Yb, the gap in r²SCAN+U usually opens at the 4f levels, and was 4 to 8 times too narrow in our tests on five oxides.", "r²SCAN+U can choose the wrong magnetic order, or give one to a crystal that really has none.", "With a U, an order of the d orbitals can distort a crystal far more than it really does."], "caution": "Some of these results are doubtful; see the notes after them.", "values": {"formation_energy_eV_per_atom": -2.158, "energy_above_hull_meV_per_atom": 30, "band_gap_eV": 0.15, "gap_is_direct": false, "least_direct_gap_eV": 0.18, "density_g_per_cm3": 6.0, "volume_Å3_per_atom": 13.74, "magnetic_order": "ferrimagnetic", "kind_of_order_is_decided_in_this_method": true, "net_moment_μB_per_formula_unit": 0.0, "formation_energy_with_spin_orbit_eV_per_atom": -2.166, "band_gap_with_spin_orbit_eV": 0.16, "dimensions_of_bonding": 3, "is_polar": true, "nearest_neighbours_Å": {"Fe–O": 1.88, "Yb–O": 2.23, "Ba–O": 2.73}, "neighbours": {"Ba": "9 O (6 at 2.73 to 2.88 and 3 at 3.36 to 3.45 Å) [2 more O at 3.59 to 3.64 Å]", "Yb": "6 O at 2.23 to 2.30 Å [YbO₆ octahedron, angles 82 to 101°]", "Fe1": "4 O (1 at 1.88 and 3 at 1.90 Å) [FeO₄ tetrahedron, angles 105 to 114°]", "Fe2, Fe3 and Fe4": "4 O at 1.93 to 2.07 Å [FeO₄ tetrahedron, angles 96 to 128°]", "O1, O3 and O5": "2 Fe at 1.88 to 2.00 Å (102 to 111° apart), 1 Yb at 2.24 to 2.30 Å and 2 Ba (1 at 2.84 to 2.88 and 1 at 3.36 to 3.45 Å)", "O2, O6 and O7": "2 Fe at 1.90 to 2.05 Å, 1 Yb at 2.23 to 2.30 Å and 1 Ba at 2.73 Å", "O4": "4 Fe at 1.90 to 2.07 Å"}, "shortest_distances_of_other_pairs_Å": {"Fe–Fe": 2.98, "Ba–Fe": 3.53, "Yb–Fe": 3.53, "Ba–Yb": 3.76}, "lowest_mixture_of_other_formulas": [{"formula": "BaFe2O4", "space_group": "Cmc2_1", "share_of_atoms": 0.538, "formation_energy_eV_per_atom": -2.172, "structure_is_from": "the Materials Project"}, {"formula": "YbFeO3", "space_group": "P6_3cm", "share_of_atoms": 0.385, "formation_energy_eV_per_atom": -2.649, "structure_is_by_analogy": true}, {"formula": "Fe", "share_of_atoms": 0.077}], "energy_above_that_mixture_meV_per_atom": 30}, "structure": {"cell": {"a": 6.232, "b": 9.126, "c": 6.285, "beta": 91.11}, "sites": [["Ba", "2a", 0.2363, 0, 0.2676], ["Yb", "2a", 0.2447, 0.2521, 0.7501], ["Fe", "2a", 0.0113, 0.8738, 0.771], ["Fe", "2a", 0.2384, 0.6273, 0.4911], ["Fe", "2a", 0.2845, 0.6313, 0.9715], ["Fe", "2a", 0.4987, 0.8706, 0.7339], ["O", "2a", 0.0279, 0.243, 0.4579], ["O", "2a", 0.0488, 0.7795, 0.0383], ["O", "2a", 0.2254, 0.4968, 0.7379], ["O", "2a", 0.2352, 0.4969, 0.2322], ["O", "2a", 0.2458, 0.0007, 0.7197], ["O", "2a", 0.4356, 0.2199, 0.0527], ["O", "2a", 0.461, 0.7716, 0.4431]], "relaxed_in": "r²SCAN+U (U = 2.5 eV on Fe)", "before_relaxation": {"source": "a calculated one from the Materials Project", "space_group": "I-4", "cell": {"a": 6.43, "c": 9.04}, "sites": [["Ba", "2a", 0, 0, 0], ["Yb", "2c", 0, 0.5, 0.25], ["Fe", "8g", 0.0225, 0.2613, 0.6331], ["O", "2b", 0, 0, 0.5], ["O", "4f", 0, 0.5, 0.5046], ["O", "8g", 0.2079, 0.7905, 0.7722]]}}, "notes_on_the_results": {"notes": ["One compound that might be among its lowest competing phases, Yb₄Fe₉O₁₇ (structure by analogy, space group C2, with 30 atoms in its primitive cell), went uncalculated, so the energy above the hull may be too low.", "The crystal's relaxation began in space group I-4 with 13 atoms in the primitive cell, and didn't keep that symmetry.", "Through its 9 O, Ba shares a face with 1 Yb, edges with 3 Yb and 6 Fe, and corners with 6 Ba and 6 Fe. Through its 6 O, Yb shares a face with 1 Ba, edges with 3 Ba, and corners with 12 Fe. Through their 4 O, Fe1 and Fe2 each share edges with 2 Ba, and corners with 1 Ba, 3 Yb and 6 Fe (Fe–O–Fe 101 to 118°). Through their 4 O, Fe3 and Fe4 each share an edge with 1 Ba, and corners with 2 Ba, 3 Yb and 6 Fe (Fe–O–Fe 100 to 118°).", "The YbFeO₃ in the mixture lies 17 meV per atom below a measured form, which is in space group Pnma (COD 2107089).", "Another structure of this formula, one from the Materials Project in space group P1, lies 6 meV per atom above the crystal.", "The lowest calculated mixture of competing phases rests on the fitted energy of Fe, with which that metal's compounds are usually off by 0.1 eV for each of its atoms, and seldom by over 0.3. Alloys and other metal-rich compounds of Fe are left out in r²SCAN+U, and one of them might lower the mixture.", "Against the structure on which the magnetic orders were first compared, the lowest one's relaxation strains the crystal by up to 2.4% and shifts atoms by up to 0.20 Å.", "Occupations of the d shells' natural orbitals, out of 1 for each spin, with U = 2.5 eV on Fe: Fe2, majority 1.00, 0.99 × 3, 0.98 and minority 0.85, 0.16, 0.10, 0.08, 0.07; Fe3, majority 1.00 × 2, 0.99 × 2, 0.98 and minority 0.92, 0.13, 0.11, 0.08, 0.05; Fe1, majority 1.00 × 2, 0.99 × 3 and minority 0.26, 0.23, 0.21, 0.12 × 2; Fe4, majority 1.00, 0.99 × 3, 0.97 and minority 0.97, 0.14, 0.09, 0.07, 0.06.", "The electrons with a U may settle in several states, and this is the lowest that a search found in this cell. The orbitals with a U have less symmetry than the starting structure, and the atoms were free to follow.", "The band gap is indirect, from the zone-boundary point k = (0.5, 0, −0.5) to the zone-boundary point k = (0, 0, 0.5). Both edges of the gap belong to the spin of the negative moments. The least direct gap within one spin lies at a point near k = (0.13, 0, −0.47). Here k is in the reciprocal axes of the conventional cell.", "Spin–orbit coupling changes the gap by at most a third, and on average narrows the direct gaps by under a third of the least one, so the bands are taken not to be inverted by it. Its band edges weren't searched for again with spin–orbit coupling, so its gap with that may be too wide."]}, "run_times": {"relaxation_and_ground_state": ["r²SCAN+U single point, 8 runs: from 2.1 min (13 atoms, 160 k-points, light settings) to 5.3 min (26 atoms, 18 k-points, spin-polarised, light settings) on 4 vCPUs (AMD EPYC), summing to 26 min.", "r²SCAN+U single point, 31 runs (spin-polarised): from 53 s (13 atoms, 160 k-points, light settings) to 30 min (26 atoms, 80 k-points, light settings) on 16 vCPUs (AMD EPYC), summing to 3.7 h.", "r²SCAN+U single point, 2 runs (26 atoms, spin-polarised): 8.8 min (100 k-points, light settings) and 33 min (240 k-points) on 32 vCPUs.", "r²SCAN+U search for the lowest filling of the orbitals, 3 runs (spin-polarised, light settings): from 2.8 min (26 atoms, 8 k-points) to 7.2 min (13 atoms, 16 k-points) on 4 vCPUs (AMD EPYC), summing to 16 min.", "r²SCAN+U relaxation, 6 runs (spin-polarised): from 4.0 min (13 atoms, 6×6×6 k-mesh, 4 steps) to 89 min (26 atoms, 60 k-points, 14 steps) on 16 vCPUs (AMD EPYC), summing to 2.8 h.", "r²SCAN+U relaxation, 4 runs (spin-polarised): from 7.0 min (13 atoms, 6×6×6 k-mesh, 2 steps) to 1.9 h (26 atoms, 240 k-points, 9 steps) on 32 vCPUs (AMD EPYC), summing to 4.6 h.", "r²SCAN+U single point, with its SCF unconverged, 2 runs (26 atoms, spin-polarised): 10 min (100 k-points, light settings) and 18 min (240 k-points) on 16 vCPUs (AMD EPYC).", "r²SCAN+U relaxation, with its SCF unconverged, 6 runs (spin-polarised): from 3.6 min (13 atoms, 5×5×5 k-mesh) to 15 min (26 atoms, 240 k-points) on 16 vCPUs (AMD EPYC), summing to 45 min.", "r²SCAN+U single point with band energies, 3 runs (26 atoms, spin-polarised): from 2.5 min (36 k-points, bands at 19 k-points) to 6.2 min (96 k-points, bands at 97 k-points) on 16 vCPUs (AMD EPYC), summing to 13 min.", "r²SCAN+U+SOC single point with band energies (26 atoms, 36 k-points, bands at 19 k-points): 24 min on 16 vCPUs (AMD EPYC).", "Together these used 306 vCPU-hours."]}}